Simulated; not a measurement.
{"formula": "Sr3Ir4Sn4", "space_group": "I-43m", "property": "surface energy and work function", "of": {"face": "(1 1 0)", "termination": "half a plane of Sr, with Sn at 0.66 Å beneath it as cut"}, "method": {"name": "r²SCAN on a slab", "program": "dft", "known_error": "In our r²SCAN tests, work functions were 0.2 eV too low on average and up to 0.7 (37 faces of 16 crystals), and five elements' mean surface energies within 21% of measurement; compounds' are untested."}, "notes": ["The surface stress is rough: in our test on one face of a metal, it went from 0.8 to 1.9 N/m with the mesh and the thickness.", "The cut leaves half of one plane on each side, and a face that ends in a whole plane can have very different values.", "The cut breaks 21.5 Sr–Sn (3.33 to 3.86 Å), 8.6 Sr–Ir (3.36 Å), 8.6 Sr–Sr (4.06 Å) and 4.3 Ir–Sn (2.57 Å) bonds per nm², for the two new faces together.", "The slab is bare and stoichiometric. A learned potential (PET-OMat) chose its cut and starting positions, from which r²SCAN relaxed it. A reconstruction may have been missed, and no other thickness was tried.", "The values leave out spin–orbit coupling."], "caution": "Some of these results are doubtful; see the notes after them.", "structure": {"cell": {"a": 8.113}, "sites": [["Sr", "6b", 0, 0.5, 0.5], ["Ir", "8c", 0.1248, 0.1248, 0.1248], ["Sn", "8c", 0.3074, 0.3074, 0.3074]], "relaxed_in": "r²SCAN", "starting_structure": "a calculated one from the Materials Project", "slab": {"atoms": 22, "thickness_A": 11.5, "surface_cell": {"a": 7.03, "b": 7.03, "gamma": 109.5}}}, "values": {"surface_energy_J_per_m2": 1.12, "work_function_eV": 2.58, "tensile_surface_stress_averaged_over_directions_N_per_m": 1.1, "outer_atoms_move_out_from_slab_middle_A": {"Sr": -0.15}}, "ground_state": {"method": "r²SCAN", "program": "dft", "energy_above_hull_meV_per_atom": 0, "magnetic_order": "none"}, "notes_on_the_results": {"notes": ["Relaxing moves Sr atoms by up to 1.1 Å, so the values are of a face that has rearranged, and may no longer end as it was cut.", "Another cut of this face gives 1.13 J/m², as the mean of its two sides."]}, "run_times": {"this_property": ["The learned potential PET-OMat, first guess at the structure, which DFT may not use (11 atoms): 8 s on 4 vCPUs (Intel Xeon).", "The learned potential PET-OMat, screening and relaxations of candidate slabs, 3 runs (at most 112 atoms): from 39 s (1 face) to 3.2 min (8 faces) on 16 vCPUs, summing to 4.8 min.", "r²SCAN relaxation in a fixed cell, 6 runs (cell with vacuum): from 44 s (22 atoms, 36 k-points, 5 steps) to 5.0 min (66 atoms, 15 k-points, 5 steps) on 16 vCPUs (AMD EPYC), summing to 15 min.", "r²SCAN single point, 7 runs: from 43 s (22 atoms, 64 k-points, cell with vacuum) to 4.2 min (66 atoms, 28 k-points, cell with vacuum) on 16 vCPUs (AMD EPYC), summing to 13 min.", "r²SCAN single point, 3 runs (11 atoms): from 2.0 min (800 k-points) to 2.3 min (768 k-points) on 4 vCPUs (AMD EPYC), summing to 6.5 min.", "Together these used 9.2 vCPU-hours.", "These runs were for 6 cuts of its faces together."]}}